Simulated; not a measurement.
{"formula": "La5PdAu2", "space_group": "Pbam", "property": "relaxed structure and formation energy", "method": {"name": "r²SCAN", "program": "our DFT code", "known_error": "On alloys and other crystals with few anions or none in our tests, it missed measured formation enthalpies by 0.05 eV per atom and volumes by 1.5% on average. Its competing phases and elements may have used any of our builds. Put on one zero, their energies agreed within 0.13 meV per atom in nine of ten, but about one magnetic run in fifty ended in another state."}, "notes": ["The values with spin–orbit coupling rest on a further run, with no atom moved. All the others leave it out. In our tests on six compounds, our DFT code and VASP differed by 0.01 eV per atom on average in the coupling's effect on the formation energy.", "The hull is built from a list of measured and predicted phases of these elements, in the same method. Most of those were relaxed by a learned potential and then loosely by DFT, which in a few left the potential's cell as it was.", "In our tests the cohesive energies of 22 transition metals missed by 0.4 eV per atom on average, and a compound carries its elements' errors in proportion.", "The states at the Fermi level are averaged over about 0.1 eV.", "A label such as La1 counts that element's sites, in the structure's order.", "The formation energy is relative to double hcp La, fcc Pd (ferromagnetic in r²SCAN, unlike the real metal; the moments lower that metal by about 10 meV per Pd atom) and fcc Au.", "Our list of phases has no other structure of this formula, so none was compared."], "values": {"formation_energy_eV_per_atom": -0.633, "energy_above_hull_meV_per_atom": 52, "cohesive_energy_eV_per_atom": 4.46, "band_gap_eV": 0.0, "states_at_fermi_level_per_eV_per_atom": 1.07, "unenhanced_sommerfeld_coefficient_mJ_per_K2_per_mol_of_atoms": 2.53, "density_g_per_cm3": 8.19, "volume_Å3_per_atom": 30.28, "magnetic_order": "none", "formation_energy_with_spin_orbit_eV_per_atom": -0.65, "band_gap_with_spin_orbit_eV": 0.0, "states_at_fermi_level_with_spin_orbit_per_eV_per_atom": 1.06, "dimensions_of_bonding": 3, "is_polar": false, "nearest_neighbours_Å": {"La–Pd": 2.89, "La–Au": 3.12}, "neighbours": {"La1": "4 Au at 3.12 Å and 6 La (4 at 3.73 and 2 at 3.88 Å)", "La2": "1 Pd at 2.98 Å, 4 Au (2 at 3.24 and 2 at 3.35 Å) and 3 La (2 at 3.67 and 1 at 3.88 Å)", "La3": "2 Pd at 2.89 Å (92° apart), 3 Au (1 at 3.19, 1 at 3.81 and 1 at 3.96 Å) and 4 La (2 at 3.67 and 2 at 3.73 Å)", "Pd": "6 La (4 at 2.89 and 2 at 2.98 Å) [octahedron]", "Au": "9 La (7 at 3.12 to 3.35 and 2 at 3.81 to 3.96 Å)"}, "lowest_mixture_of_other_formulas": [{"formula": "La2Au", "space_group": "Pnma", "share_of_atoms": 0.75, "formation_energy_eV_per_atom": -0.632, "structure_is_from": "the Materials Project"}, {"formula": "LaPd", "space_group": "Cmcm", "share_of_atoms": 0.25, "formation_energy_eV_per_atom": -0.844, "structure_is_from": "the Materials Project"}], "energy_above_that_mixture_meV_per_atom": 52}, "structure": {"cell": {"a": 9.357, "b": 12.495, "c": 4.144}, "sites": [["La", "2a", 0, 0, 0], ["La", "4g", 0.1501, 0.2894, 0], ["La", "4h", 0.1859, 0.5805, 0.5], ["Pd", "2c", 0, 0.5, 0], ["Au", "4h", 0.0714, 0.821, 0.5]], "relaxed_in": "r²SCAN", "before_relaxation": {"source": "a calculated one from the Alexandria database", "space_group": "Pbam", "cell": {"a": 9.427, "b": 12.474, "c": 4.14}, "sites": [["La", "2a", 0, 0, 0], ["La", "4g", 0.1475, 0.2911, 0], ["La", "4h", 0.1889, 0.5802, 0.5], ["Pd", "2c", 0, 0.5, 0], ["Au", "4h", 0.0729, 0.8202, 0.5]]}}, "notes_on_the_results": {"notes": ["DFT reaches this structure both by itself and after a learned potential has taken the relaxation's first steps. No distortion of lower symmetry was looked for, except any that an order of spins or orbitals brings, so the crystal may be unstable against one.", "No lower state came from starting with parallel or opposed spins. The first, coarse run had moments, which died in the relaxation."]}, "run_times": {"relaxation_and_ground_state": ["The learned potential PET-MAD, first guess at the structure, which DFT may not use (16 atoms): 15 s on 4 vCPUs (AMD EPYC).", "Our DFT code, r²SCAN single point, 3 runs (16 atoms): from 39 s (72 k-points, light settings) to 1.7 min (30 k-points, spin-polarised) on 4 vCPUs (Intel Xeon), summing to 3.4 min.", "Our DFT code, r²SCAN single point, 19 runs (16 atoms): from 16 s to 2.7 min (both of those: 72 k-points, spin-polarised, light settings) on 16 vCPUs (Intel Xeon), summing to 13 min.", "Our DFT code, r²SCAN relaxation, 4 runs (16 atoms): from 18 s (40 k-points, 4 steps) to 2.3 min (72 k-points, spin-polarised, 7 steps) on 16 vCPUs (Intel Xeon), summing to 5.7 min.", "Our DFT code, r²SCAN single point with band energies (16 atoms, 120 k-points, bands at 117 k-points): 51 s on 16 vCPUs (Intel Xeon).", "Our DFT code, r²SCAN single point with density of states (16 atoms, 63 k-points, 504-point k-mesh for the density of states): 32 s on 16 vCPUs (Intel Xeon).", "Our DFT code, r²SCAN+SOC single point with density of states (16 atoms, 63 k-points, 504-point k-mesh for the density of states): 3.7 min on 16 vCPUs (Intel Xeon).", "Together these used 6.5 vCPU-hours."]}}